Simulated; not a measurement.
{"formula": "In3AlAs4", "space_group": "P-43m", "property": "second-order optical susceptibility", "method": {"name": "r²SCAN perturbation theory to third order, for the electrons at low frequency with the ions held, on the structure from r²SCAN+rVV10", "program": "The DFT code, with our own scripts for the figures over directions", "known_error": "In our tests on CdTe, ZnGeP₂, GaAs and ZnO, whose gaps in r²SCAN are under 1.5 eV, the largest entries were 1.2, 1.2, 1.35 and 3.2 times those measured with infrared light (ZnO's by Zu et al., arXiv:2304.14532), and a smaller entry was far rougher."}, "notes": ["The response has local fields but no excitons, and keeps r²SCAN's own gap, which is about 0.8 eV on its k-mesh, though a mesh can miss the band edges.", "d is half of χ⁽²⁾, in Voigt's notation with x, y and z along a, b and c. Symmetry, and Kleinman's at low frequency, gives the entries that aren't listed, and all change sign in the inverted crystal.", "A powder's d is Kurtz and Perry's root mean square over orientations, which ignores phase matching. The largest d is a size, without its sign.", "A direction in square brackets is a lattice vector's."], "caution": "The crystal's structure or ground state is in some doubt; see the notes after the results.", "values": {"powder_d_pm_per_V": 84.6, "largest_d_with_pump_and_harmonic_polarised_alike_pm_per_V": 116, "light_polarised_for_that_d": "along [111]", "d_pm_per_V": {"d14": 100}, "refractive_index": 3.31, "miller_ratio_pm_per_V": 0.086}, "structure": {"cell": {"a": 5.972}, "sites": [["In", "3c", 0, 0.5, 0.5], ["Al", "1a", 0, 0, 0], ["As", "4e", 0.2391, 0.2391, 0.2391]], "relaxed_in": "r²SCAN+rVV10", "starting_structure": "an ordered model of a disordered alloy, made by putting other elements into a structure from the Materials Project or the Crystallography Open Database and relaxing it with the learned potential PET-OMat"}, "ground_state": {"method": "r²SCAN+rVV10", "program": "dft", "energy_above_hull_meV_per_atom": 8, "magnetic_order": "none"}, "notes_on_the_results": {"notes": ["Miller's ratio is the powder's d over the cube of the mean linear susceptibility. The run bounds its own numerical error at 0.31 pm/V in an entry of d.", "The remaining notes are on the crystal's structure and ground state.", "At its size, the gap in r²SCAN+rVV10 is typically 20 to 40% too narrow, by our tests, and can be under half the real one."]}, "run_times": {"this_property": ["r²SCAN DFPT Raman tensors and χ⁽²⁾ with their ground state (8 atoms, 4×4×4 k-mesh, 9×9×9 k-mesh for the density and further k-points of its own for the field's response): 2.9 min on 16 vCPUs (AMD EPYC)."]}}